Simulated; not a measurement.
{"series": "Mg on B in BAs", "what_changes": "the dopant's concentration, and with it the shape of its ordered array", "about": "These values are gathered from the members' own records, and the series may have further members that aren't given here. A pair of members is compared in the methods that have both. The methods disagree on it if two put it in opposite orders, each by more than any stated margin, and it's otherwise too close to tell if one is within that margin. Signs are counted likewise. A percentage is null where the mean size is within the margin. Agreement between methods doesn't show that they're right.", "quantities": [{"quantity": "free electrons for each dopant, with holes negative", "methods_and_checks": ["Plane-wave PAW calculations in VASP 6.6.1 (our patched build) of ordered supercells with the undoped lattice, on r²SCAN's structures (with rVV10 in a layered host), with no spin–orbit coupling. Our own script unfolds their bands onto the host's."], "members": [{"member": "1.56% of the B sites (5.7×10²⁰ cm⁻³)", "note": "In HSE06, r²SCAN, TASK and LAK it mixes so much with the band that its mass is rough.", "HSE06": -1.0, "r²SCAN": -1.0, "TASK": -1.0, "LAK": -1.0}, {"member": "3.12% of the B sites (1.1×10²¹ cm⁻³)", "note": "In HSE06, r²SCAN, TASK and LAK it mixes so much with the band that its mass is rough.", "HSE06": -1.0, "r²SCAN": -1.0, "TASK": -1.0, "LAK": -1.0}, {"member": "6.25% of the B sites (2.3×10²¹ cm⁻³)", "note": "In HSE06, r²SCAN, TASK and LAK its effect on the Fermi level is uncertain. In HSE06, r²SCAN, TASK and LAK it mixes so much with the band that its mass is rough.", "HSE06": -1.0, "r²SCAN": -1.0, "TASK": -1.0, "LAK": -1.0}], "agreement": {"margin": 0.15, "all methods": {"on_each_member's_sign": {"agree": 3, "disagree": 0}, "on_each_pair's_order": {"agree": 0, "disagree": 0, "too_close_to_tell": 3}}, "r²SCAN against HSE06": {"on_each_member's_sign": {"agree": 3, "disagree": 0}, "on_each_pair's_order": {"agree": 0, "disagree": 0, "too_close_to_tell": 3}, "mean_difference": 0.0, "mean_absolute_difference_as_percent_of_the_mean_size": 0.0, "mean_absolute_difference_in_changes_between_members_as_percent_of_their_mean_size": null}, "TASK against HSE06": {"on_each_member's_sign": {"agree": 3, "disagree": 0}, "on_each_pair's_order": {"agree": 0, "disagree": 0, "too_close_to_tell": 3}, "mean_difference": 0.0, "mean_absolute_difference_as_percent_of_the_mean_size": 0.0, "mean_absolute_difference_in_changes_between_members_as_percent_of_their_mean_size": null}, "LAK against HSE06": {"on_each_member's_sign": {"agree": 3, "disagree": 0}, "on_each_pair's_order": {"agree": 0, "disagree": 0, "too_close_to_tell": 3}, "mean_difference": 0.0, "mean_absolute_difference_as_percent_of_the_mean_size": 0.0, "mean_absolute_difference_in_changes_between_members_as_percent_of_their_mean_size": null}}}, {"quantity": "the change in the gap between the host's band edges, at the undoped lattice, in eV", "methods_and_checks": ["Plane-wave PAW calculations in VASP 6.6.1 (our patched build) of ordered supercells with the undoped lattice, on r²SCAN's structures (with rVV10 in a layered host), with no spin–orbit coupling. Our own script unfolds their bands onto the host's. None of these functionals has the carriers' dynamical screening, which narrows a real doped crystal's gap, and only the hybrid has part of their exchange. The gap's narrowing by carriers missed our check: for Si in β-Ga₂O₃ and Zn in GaAs, HSE06 gave only about 12% of that inferred from measurements, and the meta-GGAs about 5%. For 11 isovalent dopants in tetrahedral hosts and In₂O₃, HSE06's change of gap, with the lattice free, always had the measured sign, and a median error of 0.02 eV, or 18% (15 to 34% in the meta-GGAs). It missed our check on the differences between one host's dopants. The array's shape matters. For 147 dopants in two shapes of cell, scaled to one concentration, r²SCAN's change of gap differed by a median of 0.012 eV (28% of it), and for one in ten by over 0.04 eV, or more than its own size. The edges are the host's own, at Γ and at 0.80 of the way from Γ to X, and each is the mean of any states that the dopant splits, at one k-point of the cell. Its own states, a split-off one or another valley may lie further into the gap."], "members": [{"member": "1.56% of the B sites (5.7×10²⁰ cm⁻³)", "note": "In HSE06, r²SCAN, TASK and LAK it mixes so much with the band that its mass is rough.", "HSE06": -0.183, "r²SCAN": -0.143, "TASK": -0.129, "LAK": -0.164}, {"member": "3.12% of the B sites (1.1×10²¹ cm⁻³)", "note": "In HSE06, r²SCAN, TASK and LAK it mixes so much with the band that its mass is rough.", "HSE06": -0.219, "r²SCAN": -0.178, "TASK": -0.164, "LAK": -0.203}, {"member": "6.25% of the B sites (2.3×10²¹ cm⁻³)", "note": "In HSE06, r²SCAN, TASK and LAK its effect on the Fermi level is uncertain. In HSE06, r²SCAN, TASK and LAK it mixes so much with the band that its mass is rough.", "HSE06": -0.348, "r²SCAN": -0.251, "TASK": -0.23, "LAK": -0.283}], "agreement": {"margin": 0.01, "all methods": {"on_each_member's_sign": {"agree": 3, "disagree": 0}, "on_each_pair's_order": {"agree": 3, "disagree": 0}}, "r²SCAN against HSE06": {"on_each_member's_sign": {"agree": 3, "disagree": 0}, "on_each_pair's_order": {"agree": 3, "disagree": 0}, "mean_difference": 0.0593, "mean_absolute_difference_as_percent_of_the_mean_size": 23.7, "mean_absolute_difference_in_changes_between_members_as_percent_of_their_mean_size": 34.5}, "TASK against HSE06": {"on_each_member's_sign": {"agree": 3, "disagree": 0}, "on_each_pair's_order": {"agree": 3, "disagree": 0}, "mean_difference": 0.0757, "mean_absolute_difference_as_percent_of_the_mean_size": 30.3, "mean_absolute_difference_in_changes_between_members_as_percent_of_their_mean_size": 38.8}, "LAK against HSE06": {"on_each_member's_sign": {"agree": 3, "disagree": 0}, "on_each_pair's_order": {"agree": 3, "disagree": 0}, "mean_difference": 0.0333, "mean_absolute_difference_as_percent_of_the_mean_size": 13.3, "mean_absolute_difference_in_changes_between_members_as_percent_of_their_mean_size": 29.7}}}, {"quantity": "the change in the gap once the lattice is free, in eV", "methods_and_checks": ["Plane-wave PAW calculations in VASP 6.6.1 (our patched build) of ordered supercells with the undoped lattice, on r²SCAN's structures (with rVV10 in a layered host), with no spin–orbit coupling. Our own script unfolds their bands onto the host's. None of these functionals has the carriers' dynamical screening, which narrows a real doped crystal's gap, and only the hybrid has part of their exchange. The gap's narrowing by carriers missed our check: for Si in β-Ga₂O₃ and Zn in GaAs, HSE06 gave only about 12% of that inferred from measurements, and the meta-GGAs about 5%. For 11 isovalent dopants in tetrahedral hosts and In₂O₃, HSE06's change of gap, with the lattice free, always had the measured sign, and a median error of 0.02 eV, or 18% (15 to 34% in the meta-GGAs). It missed our check on the differences between one host's dopants. The array's shape matters. For 147 dopants in two shapes of cell, scaled to one concentration, r²SCAN's change of gap differed by a median of 0.012 eV (28% of it), and for one in ten by over 0.04 eV, or more than its own size. The edges are the host's own, at Γ and at 0.80 of the way from Γ to X, and each is the mean of any states that the dopant splits, at one k-point of the cell. Its own states, a split-off one or another valley may lie further into the gap. To that is added the undoped host's change of gap, in r²SCAN, under the strain that would free the doped cell."], "members": [{"member": "1.56% of the B sites (5.7×10²⁰ cm⁻³)", "note": "In HSE06, r²SCAN, TASK and LAK it mixes so much with the band that its mass is rough.", "HSE06": -0.171, "r²SCAN": -0.131, "TASK": -0.117, "LAK": -0.152}, {"member": "3.12% of the B sites (1.1×10²¹ cm⁻³)", "note": "In HSE06, r²SCAN, TASK and LAK it mixes so much with the band that its mass is rough.", "HSE06": -0.195, "r²SCAN": -0.154, "TASK": -0.14, "LAK": -0.179}, {"member": "6.25% of the B sites (2.3×10²¹ cm⁻³)", "note": "In HSE06, r²SCAN, TASK and LAK its effect on the Fermi level is uncertain. In HSE06, r²SCAN, TASK and LAK it mixes so much with the band that its mass is rough.", "HSE06": -0.301, "r²SCAN": -0.204, "TASK": -0.183, "LAK": -0.236}], "agreement": {"margin": 0.01, "all methods": {"on_each_member's_sign": {"agree": 3, "disagree": 0}, "on_each_pair's_order": {"agree": 3, "disagree": 0}}, "r²SCAN against HSE06": {"on_each_member's_sign": {"agree": 3, "disagree": 0}, "on_each_pair's_order": {"agree": 3, "disagree": 0}, "mean_difference": 0.0593, "mean_absolute_difference_as_percent_of_the_mean_size": 26.7, "mean_absolute_difference_in_changes_between_members_as_percent_of_their_mean_size": 43.8}, "TASK against HSE06": {"on_each_member's_sign": {"agree": 3, "disagree": 0}, "on_each_pair's_order": {"agree": 3, "disagree": 0}, "mean_difference": 0.0757, "mean_absolute_difference_as_percent_of_the_mean_size": 34.0, "mean_absolute_difference_in_changes_between_members_as_percent_of_their_mean_size": 49.2}, "LAK against HSE06": {"on_each_member's_sign": {"agree": 3, "disagree": 0}, "on_each_pair's_order": {"agree": 3, "disagree": 0}, "mean_difference": 0.0333, "mean_absolute_difference_as_percent_of_the_mean_size": 15.0, "mean_absolute_difference_in_changes_between_members_as_percent_of_their_mean_size": 37.7}}}, {"quantity": "the Fermi level's depth into the valence band, in eV", "methods_and_checks": ["Plane-wave PAW calculations in VASP 6.6.1 (our patched build) of ordered supercells with the undoped lattice, on r²SCAN's structures (with rVV10 in a layered host), with no spin–orbit coupling. Our own script unfolds their bands onto the host's. The rise of the absorption edge, or of the Fermi level over the valence edge, missed our check: for 10 donors in oxides and GaN, HSE06's was always above the measured one, by a median of 0.24 eV, or 82%, and the meta-GGAs' by 0.23 to 0.29 eV. It had the right order in 39 of the 41 pairs of one lab's samples that differ by over 0.05 eV. Between two shapes of cell, for 120 donors and acceptors in r²SCAN, the dopant's effect on the Fermi level differed by a median of 0.006 eV (2% of its depth), and for one in ten by over 0.04 eV (9%). Its effect on the mass differed by under 4% of the mass for nine in ten."], "members": [{"member": "1.56% of the B sites (5.7×10²⁰ cm⁻³)", "note": "In HSE06, r²SCAN, TASK and LAK it mixes so much with the band that its mass is rough.", "HSE06": 0.2, "r²SCAN": 0.202, "TASK": 0.235, "LAK": 0.192}, {"member": "3.12% of the B sites (1.1×10²¹ cm⁻³)", "note": "In HSE06, r²SCAN, TASK and LAK it mixes so much with the band that its mass is rough.", "HSE06": 0.31, "r²SCAN": 0.31, "TASK": 0.358, "LAK": 0.298}, {"member": "6.25% of the B sites (2.3×10²¹ cm⁻³)", "note": "In HSE06, r²SCAN, TASK and LAK its effect on the Fermi level is uncertain. In HSE06, r²SCAN, TASK and LAK it mixes so much with the band that its mass is rough.", "HSE06": 0.486, "r²SCAN": 0.474, "TASK": 0.535, "LAK": 0.458}], "agreement": {"margin": 0.03, "all methods": {"on_each_member's_sign": {"agree": 3, "disagree": 0}, "on_each_pair's_order": {"agree": 3, "disagree": 0}}, "r²SCAN against HSE06": {"on_each_member's_sign": {"agree": 3, "disagree": 0}, "on_each_pair's_order": {"agree": 3, "disagree": 0}, "mean_difference": -0.00333, "mean_absolute_difference_as_percent_of_the_mean_size": 1.4, "mean_absolute_difference_in_changes_between_members_as_percent_of_their_mean_size": 4.9}, "TASK against HSE06": {"on_each_member's_sign": {"agree": 3, "disagree": 0}, "on_each_pair's_order": {"agree": 3, "disagree": 0}, "mean_difference": 0.044, "mean_absolute_difference_as_percent_of_the_mean_size": 13.3, "mean_absolute_difference_in_changes_between_members_as_percent_of_their_mean_size": 4.9}, "LAK against HSE06": {"on_each_member's_sign": {"agree": 3, "disagree": 0}, "on_each_pair's_order": {"agree": 3, "disagree": 0}, "mean_difference": -0.016, "mean_absolute_difference_as_percent_of_the_mean_size": 4.8, "mean_absolute_difference_in_changes_between_members_as_percent_of_their_mean_size": 7.0}}}, {"quantity": "the holes' optical mass, in free electron masses", "methods_and_checks": ["Plane-wave PAW calculations in VASP 6.6.1 (our patched build) of ordered supercells with the undoped lattice, on r²SCAN's structures (with rVV10 in a layered host), with no spin–orbit coupling. Our own script unfolds their bands onto the host's. The masses missed our check against measured plasma energies: for 10 pairs of host and dopant, HSE06's median error was 32%, and the meta-GGAs' 19 to 34%. In HSE06, Mo in In₂O₃ got no mass, and counts as a miss. P in Ge was within 1%, Sn in In₂O₃ about 10% too light, C in GaAs 45% too heavy, and Nb in SrTiO₃ 65% too light. Two labs' masses for Al in ZnO themselves differ by a factor of 1.8. Between two shapes of cell, for 120 donors and acceptors in r²SCAN, the dopant's effect on the Fermi level differed by a median of 0.006 eV (2% of its depth), and for one in ten by over 0.04 eV (9%). Its effect on the mass differed by under 4% of the mass for nine in ten."], "members": [{"member": "1.56% of the B sites (5.7×10²⁰ cm⁻³)", "note": "In HSE06, r²SCAN, TASK and LAK it mixes so much with the band that its mass is rough.", "HSE06": 0.413, "r²SCAN": 0.402, "TASK": 0.348, "LAK": 0.431}, {"member": "3.12% of the B sites (1.1×10²¹ cm⁻³)", "note": "In HSE06, r²SCAN, TASK and LAK it mixes so much with the band that its mass is rough.", "HSE06": 0.396, "r²SCAN": 0.395, "TASK": 0.353, "LAK": 0.412}, {"member": "6.25% of the B sites (2.3×10²¹ cm⁻³)", "note": "In HSE06, r²SCAN, TASK and LAK its effect on the Fermi level is uncertain. In HSE06, r²SCAN, TASK and LAK it mixes so much with the band that its mass is rough.", "HSE06": 0.418, "r²SCAN": 0.43, "TASK": 0.391, "LAK": 0.443}], "agreement": {"margin": 0.03, "all methods": {"on_each_member's_sign": {"agree": 3, "disagree": 0}, "on_each_pair's_order": {"agree": 0, "disagree": 0, "too_close_to_tell": 3}}, "r²SCAN against HSE06": {"on_each_member's_sign": {"agree": 3, "disagree": 0}, "on_each_pair's_order": {"agree": 0, "disagree": 0, "too_close_to_tell": 3}, "mean_difference": 0.0, "mean_absolute_difference_as_percent_of_the_mean_size": 2.0, "mean_absolute_difference_in_changes_between_members_as_percent_of_their_mean_size": null}, "TASK against HSE06": {"on_each_member's_sign": {"agree": 3, "disagree": 0}, "on_each_pair's_order": {"agree": 0, "disagree": 0, "too_close_to_tell": 3}, "mean_difference": -0.045, "mean_absolute_difference_as_percent_of_the_mean_size": 11.0, "mean_absolute_difference_in_changes_between_members_as_percent_of_their_mean_size": null}, "LAK against HSE06": {"on_each_member's_sign": {"agree": 3, "disagree": 0}, "on_each_pair's_order": {"agree": 0, "disagree": 0, "too_close_to_tell": 3}, "mean_difference": 0.0197, "mean_absolute_difference_as_percent_of_the_mean_size": 4.8, "mean_absolute_difference_in_changes_between_members_as_percent_of_their_mean_size": null}}}, {"quantity": "the holes' optical mass over that of the undoped host's rigid bands with as many, less one, in %", "methods_and_checks": ["Plane-wave PAW calculations in VASP 6.6.1 (our patched build) of ordered supercells with the undoped lattice, on r²SCAN's structures (with rVV10 in a layered host), with no spin–orbit coupling. Our own script unfolds their bands onto the host's. Between two shapes of cell, for 120 donors and acceptors in r²SCAN, the dopant's effect on the Fermi level differed by a median of 0.006 eV (2% of its depth), and for one in ten by over 0.04 eV (9%). Its effect on the mass differed by under 4% of the mass for nine in ten."], "members": [{"member": "1.56% of the B sites (5.7×10²⁰ cm⁻³)", "note": "In HSE06, r²SCAN, TASK and LAK it mixes so much with the band that its mass is rough.", "HSE06": 26.0, "r²SCAN": 25.0, "TASK": 22.0, "LAK": 30.0}, {"member": "3.12% of the B sites (1.1×10²¹ cm⁻³)", "note": "In HSE06, r²SCAN, TASK and LAK it mixes so much with the band that its mass is rough.", "HSE06": 14.0, "r²SCAN": 15.0, "TASK": 15.0, "LAK": 17.0}, {"member": "6.25% of the B sites (2.3×10²¹ cm⁻³)", "note": "In HSE06, r²SCAN, TASK and LAK its effect on the Fermi level is uncertain. In HSE06, r²SCAN, TASK and LAK it mixes so much with the band that its mass is rough.", "HSE06": 11.0, "r²SCAN": 14.0, "TASK": 15.0, "LAK": 15.0}], "agreement": {"margin": 8.0, "all methods": {"on_each_member's_sign": {"agree": 3, "disagree": 0}, "on_each_pair's_order": {"agree": 0, "disagree": 0, "too_close_to_tell": 3}}, "r²SCAN against HSE06": {"on_each_member's_sign": {"agree": 3, "disagree": 0}, "on_each_pair's_order": {"agree": 2, "disagree": 0, "too_close_to_tell": 1}, "mean_difference": 1.0, "mean_absolute_difference_as_percent_of_the_mean_size": 9.8, "mean_absolute_difference_in_changes_between_members_as_percent_of_their_mean_size": 26.7}, "TASK against HSE06": {"on_each_member's_sign": {"agree": 3, "disagree": 0}, "on_each_pair's_order": {"agree": 0, "disagree": 0, "too_close_to_tell": 3}, "mean_difference": 0.333, "mean_absolute_difference_as_percent_of_the_mean_size": 17.6, "mean_absolute_difference_in_changes_between_members_as_percent_of_their_mean_size": 53.3}, "LAK against HSE06": {"on_each_member's_sign": {"agree": 3, "disagree": 0}, "on_each_pair's_order": {"agree": 2, "disagree": 0, "too_close_to_tell": 1}, "mean_difference": 3.67, "mean_absolute_difference_as_percent_of_the_mean_size": 21.6, "mean_absolute_difference_in_changes_between_members_as_percent_of_their_mean_size": 6.7}}}, {"quantity": "the lattice's mean linear strain over the dopants' density, in Å³", "methods_and_checks": ["r²SCAN in VASP 6.6.1 (our patched build): the stress of an ordered supercell, relaxed at the undoped lattice, over the host's stiffness. Against measured lattices, for 17 dopants in Si, Ge, diamond, GaAs, GaSb and two oxides, the median error in the strain over the dopants' density was 0.25 Å³, or 9%, with every sign right, which passed our check. In those oxides, Nb's in SrTiO₃ was 1% too large, and Sn's in In₂O₃ 37% too small. It has no layered host."], "members": [{"member": "1.56% of the B sites (5.7×10²⁰ cm⁻³)", "note": "In HSE06, r²SCAN, TASK and LAK it mixes so much with the band that its mass is rough.", "r²SCAN": 6.66}, {"member": "3.12% of the B sites (1.1×10²¹ cm⁻³)", "note": "In HSE06, r²SCAN, TASK and LAK it mixes so much with the band that its mass is rough.", "r²SCAN": 6.64}, {"member": "6.25% of the B sites (2.3×10²¹ cm⁻³)", "note": "In HSE06, r²SCAN, TASK and LAK its effect on the Fermi level is uncertain. In HSE06, r²SCAN, TASK and LAK it mixes so much with the band that its mass is rough.", "r²SCAN": 6.55}]}]}